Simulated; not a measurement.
{"formula": "Na3YPu2S6", "space_group": "C2/m", "property": "Bader charges", "method": {"name": "r²SCAN, with Bader's analysis of the density", "program": "our DFT code", "known_error": "In our tests on over 100 crystals, our DFT code's and VASP's mean charges of an element differed by 0.01 e in the median, and by about 0.3 e at most, in perchlorates, where our DFT code's match a calculation with all the electrons."}, "notes": ["A Bader charge is not an oxidation state: in a salt it's usually smaller, and in an alloy it also counts how the atoms share the space.", "Our own script averages the atoms' charges, and gives any maximum of the density on a bond between two like atoms of a non-metal or metalloid to those atoms.", "The values leave out spin–orbit coupling.", "The remaining notes are on the crystal's structure and ground state.", "A partly filled 5f shell has several states in r²SCAN, and a calculation can end in one that is up to 0.1 eV per atom above the lowest, with another gap and another ranking of the magnetic orders.", "r²SCAN puts the filled 5f levels of plutonium too high and the empty ones too low, so the real gap may be much wider than r²SCAN's.", "r²SCAN can choose the wrong magnetic order, or give one to a crystal that really has none."], "caution": "The crystal's structure or ground state is in some doubt; see the notes after the results.", "structure": {"cell": {"a": 7.048, "b": 12.124, "c": 6.999, "beta": 109.59}, "sites": [["Na", "2a", 0, 0, 0], ["Na", "4g", 0, 0.3336, 0], ["Y", "2d", 0, 0.5, 0.5], ["Pu", "4h", 0, 0.1669, 0.5], ["S", "4i", 0.2487, 0, 0.7291], ["S", "8j", 0.2406, 0.3359, 0.7307]], "relaxed_in": "r²SCAN", "starting_structure": "a calculated one from the Alexandria database"}, "values": {"mean_charges_e": {"Na": 0.87, "Y": 2.03, "Pu": 1.82, "S": -1.38}, "mean_basin_volumes_Å3": {"Na": 9.5, "Y": 14.5, "Pu": 20.4, "S": 33.0}}, "ground_state": {"method": "r²SCAN", "program": "our DFT code", "energy_above_hull_meV_per_atom": 0, "magnetic_order": "ferromagnetic", "kind_of_order_is_decided_in_this_method": false}, "notes_on_the_results": {"notes": ["The remaining notes are on the crystal's structure and ground state.", "The ground state's moments on plutonium are the spins alone, without the orbital moments that spin–orbit coupling brings. The real moments on plutonium, and their order, may be quite different, or they may vanish.", "The magnetic order is undecided, since the lowest states are too close to rank with confidence.", "The gap depends on the order: in r²SCAN and on the same k-points, another state, with opposed spins and no net moment, has a gap that is 0.23 eV wider."]}, "run_times": {"this_property": ["Our DFT code, r²SCAN single point with Bader charges (12 atoms, 160 k-points, spin-polarised): 65 s on 16 vCPUs (Intel Xeon)."]}}